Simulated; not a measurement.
{"formula": "Rb2CaCeS4", "space_group": "P2/m", "property": "spin–orbit splittings at the band edges", "method": {"name": "r²SCAN with spin–orbit coupling", "program": "dft", "known_error": "In our tests on 11 semiconductors with no atom heavier than tellurium, r²SCAN's split-off energies were typically 5% under the measured ones (in Carrier and Wei, arXiv:cond-mat/0403409), while its gaps are usually too narrow, and its spin splittings have had only one test against measurement (Sakano et al., arXiv:1205.3005)."}, "notes": ["The bands, and so the gap, were made self-consistent with spin–orbit coupling, with no atom moved.", "The crystal has an inversion, which with time reversal keeps every level twofold, so no band's spins are split.", "Coordinates of k are in the reciprocal axes of the conventional cell.", "The remaining notes are on the crystal's structure and ground state.", "r²SCAN leaves the 4f electron of trivalent Ce at the Fermi level, which can make an insulator a metal. A partly filled 4f shell has several states in r²SCAN, and a calculation can end in one that is up to 0.1 eV per atom above the lowest.", "The gap in r²SCAN+rVV10 is typically 20 to 30% too narrow, by our tests."], "caution": "The crystal's structure or ground state is in some doubt; see the notes after the results.", "values": {"r²SCAN_gap_without_the_coupling_eV": 1.2, "r²SCAN_gap_with_the_coupling_eV": 1.06, "valence_top_at": "zone-boundary point k = (0.5, 0, −0.5)", "conduction_bottom_at": "zone-boundary point k = (0.5, 0.5, 0)", "valence_spin_splitting_meV": 0, "valence_spin_splitting_coefficient_α_eV_Å": 0, "conduction_spin_splitting_meV": 0, "conduction_spin_splitting_coefficient_α_eV_Å": 0}, "structure": {"cell": {"a": 7.096, "b": 4.169, "c": 7.936, "beta": 107.49}, "sites": [["Rb", "1a", 0, 0, 0], ["Rb", "1e", 0.5, 0.5, 0], ["Ca", "1f", 0, 0.5, 0.5], ["Ce", "1g", 0.5, 0, 0.5], ["S", "2m", 0.2464, 0, 0.6939], ["S", "2n", 0.2782, 0.5, 0.3054]], "relaxed_in": "r²SCAN+rVV10", "starting_structure": "a calculated one from the Alexandria database"}, "ground_state": {"method": "r²SCAN+rVV10", "program": "dft", "energy_above_hull_meV_per_atom": 4, "magnetic_order": "none"}, "notes_on_the_results": {"notes": ["Without the coupling, neither edge is a threefold level that lies clear of the other bands, so no split-off energy is given.", "The remaining notes are on the crystal's structure and ground state.", "Its Ce comes out tetravalent, with no moment, which is doubtful in a compound without N, O, F or Cl: in our tests Ce was trivalent in all 30 such compounds that had a gap and a measured structure, though most of their formulas ask for that. So the real crystal, if it exists, may have moments on Ce, and then a narrower gap or none, whatever the method's usual error."]}, "run_times": {"this_property": ["r²SCAN single point, 2 runs (8 atoms): 12 s (48 k-points) and 18 s (168 k-points) on 4 vCPUs (AMD EPYC).", "r²SCAN single point with band energies, 2 runs (8 atoms, 48 k-points): 17 s (bands at 35 k-points) and 20 s (bands at 98 k-points) on 4 vCPUs (AMD EPYC).", "r²SCAN+SOC single point with band energies (8 atoms, 48 k-points, with a search for the band edges over many further k-points): 6 s on 16 vCPUs (AMD EPYC).", "Together these used 6.1 vCPU-minutes."]}}